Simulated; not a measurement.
{"material": "amorphous Si₈₄B₁₆ oxynitride with 74% N", "family": "silicate glasses and oxynitrides", "design": {"base": "Si", "second": "B", "second_percent": 16, "third": null, "third_percent": 0, "fourth": null, "fourth_percent": 0, "nitrogen": 74}, "nominal_atomic_percent": {"B": 6.66, "N": 43.19, "O": 15.17, "Si": 34.98}, "method": "The learned potential PET-MAD-S 1.6 cooled 6 melts of about 102 atoms (starting temperature 4000 to 4300 K) at 110 to 120 K/ps, with its pressure corrected to DFT's, to 45% of their starting temperature, and then to 300 K in a few ps. r²SCAN+rVV10 then relaxed each glass's atoms and volume at 0 K. Springs kept the hot anions from pairing. So fast a quench leaves more disorder than a real glass has, and the composition may really crystallise or unmix. VASP then calculated the cells in r²SCAN+rVV10 at one k-point, without spin. A learned potential proposes how the ions follow a strain or a field, and directions in which it slides are pinned. That can leave one cell's modulus a fifth too high. The moduli are Voigt's averages, an upper bound. Neighbours are counted within 1.32 times the cation's usual distance to its three nearest anions, and their means are over the cations. The mean bond length averages each kind of bond's median. The formation energy is from the elements' crystals and molecules, with no correction. The electrons' responses are plain r²SCAN's. The spectrum is of independent electrons on a finer mesh, with the empty bands raised by HSE06's shift. Tauc's line is fitted where α is 30,000 to 200,000 per cm, and no gap is given where it ends well below the cells' lowest transitions. The index is at 633 nm, from ε∞ in a finite field, with that spectrum's dispersion.", "check_against_measurements": {"summary": "Against measurements on dense films and bulk glasses of oxides and oxynitrides, this method's mean error, and its root-mean-square error in a change, were: density 1% low and 5% (45 cases); Young's modulus 18% low and 21% (29 cases); index 1% high and 3% (34 cases); dielectric constant κ 3% low and 37% (76 cases); Tauc gap 13% low and 23% (31 cases, and 1 with no value). Over amorphous materials of all sorts, they were 1% high and 2% for 50 bond lengths, and 1% high and 13% for 53 coordination numbers. No formation energy or thermal conductivity was compared.", "properties": {"density": {"bar": "met", "least_change_taken_as_resolved": "12%"}, "Young's modulus": {"bar": "missed, with an error in a change of 21% (23% among films), against a bar of 11% and 64% for predicting no change", "least_change_taken_as_resolved": "26%"}, "refractive index": {"bar": "missed, with an error in a change of 4.1% among films, against a bar of 3.5% and 19% for predicting no change", "least_change_taken_as_resolved": "7%"}, "dielectric constant κ": {"bar": "missed, with an error in a change of 37% (45% among films), against a bar of 15% and 90% for predicting no change", "least_change_taken_as_resolved": "57%"}, "Tauc gap": {"bar": "missed, with an error in a change of 23%, against a bar of 9% and 39% for predicting no change", "least_change_taken_as_resolved": "26%"}, "mean bond length": {"bar": "missed, with an error in a change of 2.7% among films, against a bar of 2% and 22% for predicting no change", "least_change_taken_as_resolved": "4%"}, "mean coordination number": {"bar": "missed, with an error in a change of 13% (15% among films), against a bar of 10% and 69% for predicting no change", "least_change_taken_as_resolved": "17%"}}}, "density_g_per_cm3": {"mean": 2.794, "standard_error": 0.045, "cells": 6}, "youngs_modulus_gpa": {"mean": 189.823, "standard_error": 9.896, "cells": 6}, "refractive_index": {"mean": 1.907, "standard_error": 0.009, "cells": 4}, "static_dielectric_constant": {"mean": 7.07, "standard_error": 0.154, "cells": 4}, "tauc_gap_ev": {"mean": 4.373, "standard_error": 0.298, "cells": 4}, "mean_coordination": {"mean": 3.835, "standard_error": 0.012, "cells": 6}, "mean_bond_length_angstrom": {"mean": 1.684, "standard_error": 0.001, "cells": 6}, "formation_energy_ev_per_atom": {"mean": -1.425, "standard_error": 0.014, "cells": 6}, "neighbours": {"B": {"N": {"number": 2.537, "median_distance_angstrom": 1.464}, "O": {"number": 0.463, "median_distance_angstrom": 1.382}}, "N": {"B": {"number": 0.395, "median_distance_angstrom": 1.464}, "Si": {"number": 2.567, "median_distance_angstrom": 1.736}}, "O": {"B": {"number": 0.204, "median_distance_angstrom": 1.382}, "Si": {"number": 1.892, "median_distance_angstrom": 1.644}}, "Si": {"N": {"number": 3.169, "median_distance_angstrom": 1.736}, "O": {"number": 0.826, "median_distance_angstrom": 1.644}}}, "spectrum": {"note": "Near and below the gap it includes the defect states that so fast a quench leaves.", "photon_energy_ev": [3.4, 3.9, 4.4, 4.9, 5.4, 5.9, 6.4, 6.9, 7.4], "epsilon_2": [0.002, 0.016, 0.046, 0.192, 0.372, 0.743, 1.043, 1.434, 1.797]}, "notes_on_the_results": {"remarks": ["HSE06's highest filled and lowest empty levels at Γ, which may be a defect's, lie 4.24, 4.55, 3.96, 3.32 eV apart in the cells. It puts the six levels on each side of the gap 0.92 eV further apart, on average, than r²SCAN does.", "Tauc's line is fitted to the cells' mean r²SCAN spectrum of independent electrons, raised by that much, where α is 30,000 to 200,000 cm⁻¹. α first reaches 10,000 cm⁻¹ at 4.55 eV and 100,000 cm⁻¹ at 5.90 eV.", "The cells' own indices are 1.883, 1.915, 1.927, 1.901, and those cells' mean density is 2.826 g/cm³."]}, "run_times": ["melt and quench on the learned potential PET-MAD-S 1.6, 6 runs (101 to 103 atoms): 6,963 to 10,340 s each on 4 vCPUs (AMD EPYC).", "r²SCAN+rVV10 relaxation in VASP, 6 runs (101 to 103 atoms): 222 to 367 s each on 16 vCPUs (AMD EPYC, Intel Xeon).", "r²SCAN response to a field in VASP, 4 runs (101 to 103 atoms): 646 to 975 s each on 16 vCPUs (AMD EPYC).", "r²SCAN+rVV10 force constants in VASP, 4 runs (101 to 103 atoms): 322 to 712 s each on 16 vCPUs (AMD EPYC, Intel Xeon).", "r²SCAN+rVV10 elastic constants in VASP, 6 runs (101 to 103 atoms): 466 to 764 s each on 16 vCPUs (AMD EPYC, Intel Xeon).", "HSE06 levels in VASP, 4 runs (101 to 103 atoms): 82 to 174 s each on 16 vCPUs (AMD EPYC).", "r²SCAN optical spectrum in VASP, 4 runs (101 to 103 atoms): 489 to 578 s each on 16 vCPUs (AMD EPYC)."]}